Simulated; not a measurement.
{"formula": "SrRhPdGa2", "space_group": "P4/nmm", "property": "plasma frequency and Fermi velocity", "method": {"name": "r²SCAN", "program": "The DFT code and BoltzTraP2 26.3.1", "known_error": "In our tests on 28 metals, its plasma frequencies missed the measured ones by 13% in the median and were mostly too high, most of all in the magnets Fe and FeSn, at 1.7 and 2.6 times the measured."}, "notes": ["BoltzTraP2 interpolated the bands from 660 irreducible k-points. The sums over the Fermi surface are at 300 K, without spin–orbit coupling. The plasma frequency is Drude's, unscreened. All electrons are taken to have one mean free path λ, which isn't calculated. Correlations that make electrons heavier are left out."], "values": {"plasma_frequency_eV": 4.59, "rms_fermi_velocity_1e5_m_per_s": 5.59, "resistivity_times_mean_free_path_1e-16_ohm_m2": 13.5, "lowest_plasma_frequency_eV": 3.28, "highest_plasma_frequency_eV": 5.12, "resistivity_times_mean_free_path_along_best_axis_1e-16_ohm_m2": 10.8, "resistivity_times_mean_free_path_along_worst_axis_1e-16_ohm_m2": 27.1}, "structure": {"origin_choice": 2, "cell": {"a": 4.402, "c": 10.019}, "sites": [["Sr", "2c", 0.25, 0.25, 0.2482], ["Rh", "2c", 0.25, 0.25, 0.6224], ["Pd", "2a", 0.75, 0.25, 0], ["Ga", "2b", 0.75, 0.25, 0.5], ["Ga", "2c", 0.25, 0.25, 0.8721]], "relaxed_in": "r²SCAN", "starting_structure": "a calculated one from the Open Quantum Materials Database"}, "ground_state": {"method": "r²SCAN", "program": "dft", "energy_above_hull_meV_per_atom": 35, "magnetic_order": "none"}, "notes_on_the_results": {"notes": ["The plasma frequency is 5.12 eV in the ab plane and 3.28 along c, with a root mean square of 4.59. On their own k-mesh, these sums have 0.50 states per eV and atom at the Fermi level.", "The resistivity times λ is 10.8 × 10⁻¹⁶ Ω m² in the ab plane and 27.1 along c, with a harmonic mean of 13.5."]}, "run_times": {"this_property": ["r²SCAN single point with band energies (10 atoms, 256 k-points, bands at 50 k-points): 23 s on 4 vCPUs (Intel Xeon).", "r²SCAN single point with band energies, 6 runs (10 atoms, 256 k-points): from 9 s (bands at 270 k-points) to 40 s (bands at 320 k-points) on 16 vCPUs, summing to 1.9 min.", "BoltzTraP2, band interpolation and Boltzmann transport, 4 runs (10 atoms, 10 bands): from 6 s (50 irreducible k-points) to 10 s (660 irreducible k-points) on 4 vCPUs (AMD EPYC), summing to 28 s.", "Together these used 35 vCPU-minutes."]}}